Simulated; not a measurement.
{"pair": "Sb–Te", "atomic_numbers": [51, 52], "series": ["Short-range repulsion between Sb and another atom", "Short-range repulsion between Te and another atom"], "about": "The energy of two neutral atoms as they're pushed together, over that of the separate atoms in the same method. It sets how an ion scatters and slows in plasma etching, sputtering and implantation. Each value is that of the lowest electronic state found with the nuclei at rest. A real collision can be too fast to stay in that state, and can eject electrons, and in a solid the neighbours change the last few eV.", "method": "All-electron calculations in PySCF, spin-unrestricted, with scalar relativity (spin-free X2C), Gaussian nuclei, density fitting and no spin–orbit coupling. The basis is Dyall's uncontracted all-electron triple-zeta one, to which we added even-tempered diffuse functions, and d and f functions in its gaps. It has no counterpoise correction. Of the functionals, r²SCAN is the main one, and only ωB97M-V has a term for dispersion.", "search": "At each distance r²SCAN searched the spins and the numbers of filled σ, π, δ and φ orbitals, in the like double-zeta basis, with real orbitals and the symmetry C2v. It moved one electron at a time, tried the neighbouring distances' configurations and orbitals, and tried opposite spins on the two atoms. The other methods ranked up to twelve of its configurations within 2 eV of its lowest, in that basis. Its own lowest few and each of theirs were then run in the triple-zeta basis, where each method gives its lowest. They all start from r²SCAN's orbitals, so they can miss a state that it puts higher or lacks, as where Hartree–Fock would part the two spins further, or slide into another of the same symmetry. No solution's stability was tested, so one may be a saddle point, and too high. For each free atom, up to eight within 2 eV were run in every method. A d-block atom was also run from every high-spin filling of its s and d orbitals, and of their hybrids. Under about 100 eV, Hartree–Fock then made a like search of its own for the pair, and gives the lower of its two results. MP2 and CCSD(T) weren't run on that search's states.", "correlated_methods": "CCSD(T) is unrestricted MP2 in the triple-zeta basis, plus the difference between CCSD(T) and MP2 in the double-zeta one, without its highest empty orbitals. For the pair it's the lowest over the configurations that are lowest in r²SCAN, ωB97M-V or MP2. A run with an amplitude over 0.6 has broken down, and isn't counted, for the pair or for an atom. CCSD(T) also needs the same Hartree–Fock determinant in both bases. So under 100 eV it isn't given where a jump in the difference between their MP2 correlation energies suggests otherwise, as at about 0.2% of points. MP2 and CCSD(T) correlate the outer 31 of the 103 electrons, and are given only at distances where a gap still lies between those and the rest. In MP2 tests of four heavy pairs that freeze shallow shells, that raised the repulsion by up to 4% at 20 to 110 eV, and by up to 16% at a few eV.", "formulas": "ZBL, Kr–C and Molière aren't calculations of this pair. They're the general screened Coulomb formulas that simulators of sputtering and implantation use, with the last two on Firsov's screening length, as in SDTrimSP's manual (Mutzke et al., report IPP 2019-02).", "numerical_checks": "A sample of 89 pairs was searched again, about twice as widely. Atoms with open d shells are the hardest to search, and there is one such atom in 39 of those pairs, and two in 14. Of the sample's 1845 distances, the second search was over 0.05 eV lower at 5 (at worst by 0.08 eV, for Mg–La at 2.2 Å, or 4% of its energy of 2.11 eV), and the first at 4 (at worst by 0.12 eV, for Br–Zr at 2 Å, or 7.1% of its energy of -1.67 eV). At 24 test geometries of 12 pairs, a much finer grid, exact integrals on the same density, and dropping fewer nearly dependent functions each moved r²SCAN's repulsion by at most 0.004 eV, and at most 0.7%.", "lab_check": "This sort of pair hasn't been checked against measurements, which we have only for pairs of noble gases. Pairs of noble gases missed our check against 26 curves of 14 pairs, which were fitted to the scattering of fast beams between 1954 and 1974, and mostly come from one review (Leonas, Sov. Phys. Usp. 15, 266 (1973)). At the middles of those curves, from 0.4 to 78 eV, r²SCAN's closest approach is off by a mean 5.4% (the mark was 5%, the signed mean is +3.7% and the worst 13%), CCSD(T)'s by 5.4% and the ZBL formula's by 9.7%. In its changes between pairs, of a mean 0.61 Å, r²SCAN is off by 21% (the mark was a third), with the right sign in 219 of the 222 over 0.1 Å.", "free_atoms_in_r²SCAN": {"Sb": {"spin": 3, "highest_filled_level_eV": -5.83}, "Te": {"spin": 2, "highest_filled_level_eV": -5.5}}, "energies_eV": [{"distance_Å": 0.35, "r²SCAN": 9642.7, "LDA": 9614.7, "PBE0": 9636.3, "ωB97M-V": 9642.2, "Hartree–Fock": 9658.4, "ZBL": 10050.3, "Kr–C": 9232.1, "Molière": 10465.7}, {"distance_Å": 0.4, "r²SCAN": 6753.9, "LDA": 6730.9, "PBE0": 6749.9, "ωB97M-V": 6754.9, "Hartree–Fock": 6771.5, "ZBL": 6924.3, "Kr–C": 6313.3, "Molière": 7485.3}, {"distance_Å": 0.45, "r²SCAN": 4898.7, "LDA": 4876.7, "PBE0": 4895.5, "ωB97M-V": 4900.2, "Hartree–Fock": 4921.3, "ZBL": 4905.6, "Kr–C": 4433.5, "Molière": 5467.9}, {"distance_Å": 0.5, "r²SCAN": 3629.4, "LDA": 3609.3, "PBE0": 3626.8, "ωB97M-V": 3631.1, "Hartree–Fock": 3653.1, "ZBL": 3554.8, "Kr–C": 3182.7, "Molière": 4056.6}, {"distance_Å": 0.6, "r²SCAN": 2051.4, "LDA": 2035.7, "PBE0": 2050.6, "ωB97M-V": 2054.7, "Hartree–Fock": 2077.0, "ZBL": 1967.4, "Kr–C": 1728.5, "Molière": 2307.6}, {"distance_Å": 0.7, "r²SCAN": 1208.1, "LDA": 1196.3, "PBE0": 1207.4, "ωB97M-V": 1210.5, "Hartree–Fock": 1225.7, "ZBL": 1147.8, "Kr–C": 990.0, "Molière": 1353.5}, {"distance_Å": 0.8, "r²SCAN": 763.7, "LDA": 753.6, "PBE0": 763.0, "ωB97M-V": 765.7, "Hartree–Fock": 779.3, "ZBL": 696.4, "Kr–C": 589.2, "Molière": 811.1}, {"distance_Å": 0.9, "r²SCAN": 486.8, "LDA": 478.9, "PBE0": 486.1, "ωB97M-V": 488.1, "Hartree–Fock": 498.7, "MP2": 488.4, "CCSD(T)": 490.8, "ZBL": 435.9, "Kr–C": 360.5, "Molière": 493.9}, {"distance_Å": 1.0, "r²SCAN": 309.6, "LDA": 303.6, "PBE0": 308.9, "ωB97M-V": 310.3, "Hartree–Fock": 317.5, "MP2": 310.2, "CCSD(T)": 311.7, "ZBL": 280.0, "Kr–C": 225.2, "Molière": 304.5}, {"distance_Å": 1.1, "r²SCAN": 199.2, "LDA": 194.6, "PBE0": 198.7, "ωB97M-V": 199.6, "Hartree–Fock": 204.9, "MP2": 199.0, "CCSD(T)": 200.2, "ZBL": 184.0, "Kr–C": 142.8, "Molière": 189.7}, {"distance_Å": 1.2, "r²SCAN": 130.6, "LDA": 126.8, "PBE0": 130.1, "ωB97M-V": 130.8, "Hartree–Fock": 135.0, "MP2": 130.0, "CCSD(T)": 131.0, "ZBL": 123.4, "Kr–C": 91.65, "Molière": 119.1}, {"distance_Å": 1.3, "r²SCAN": 86.99, "LDA": 83.78, "PBE0": 86.66, "ωB97M-V": 87.15, "Hartree–Fock": 90.74, "MP2": 86.31, "CCSD(T)": 87.17, "ZBL": 84.34, "Kr–C": 59.36, "Molière": 75.32}, {"distance_Å": 1.4, "r²SCAN": 58.48, "LDA": 55.67, "PBE0": 58.21, "ωB97M-V": 58.56, "Hartree–Fock": 61.85, "MP2": 57.81, "CCSD(T)": 58.59, "ZBL": 58.6, "Kr–C": 38.73, "Molière": 47.92}, {"distance_Å": 1.5, "r²SCAN": 39.23, "LDA": 36.72, "PBE0": 38.99, "ωB97M-V": 39.25, "Hartree–Fock": 42.34, "MP2": 38.63, "CCSD(T)": 39.33, "ZBL": 41.35, "Kr–C": 25.42, "Molière": 30.64}, {"distance_Å": 1.6, "r²SCAN": 25.91, "LDA": 23.64, "PBE0": 25.69, "ωB97M-V": 25.89, "Hartree–Fock": 28.82, "MP2": 25.4, "CCSD(T)": 26.02, "ZBL": 29.58, "Kr–C": 16.77, "Molière": 19.68}, {"distance_Å": 1.8, "r²SCAN": 9.984, "LDA": 8.119, "PBE0": 9.824, "ωB97M-V": 9.948, "Hartree–Fock": 12.6, "MP2": 9.691, "CCSD(T)": 10.15, "ZBL": 15.69, "Kr–C": 7.387, "Molière": 8.211}, {"distance_Å": 2.0, "r²SCAN": 2.228, "LDA": 0.661, "PBE0": 2.13, "ωB97M-V": 2.248, "Hartree–Fock": 4.689, "MP2": 2.139, "CCSD(T)": 2.457, "ZBL": 8.653, "Kr–C": 3.297, "Molière": 3.469}, {"distance_Å": 2.2, "r²SCAN": -1.266, "LDA": -2.641, "PBE0": -1.306, "ωB97M-V": -1.15, "Hartree–Fock": 1.149, "MP2": -1.159, "CCSD(T)": -0.999, "ZBL": 4.917, "Kr–C": 1.487, "Molière": 1.48}, {"distance_Å": 2.4, "r²SCAN": -2.54, "LDA": -3.808, "PBE0": -2.531, "ωB97M-V": -2.308, "Hartree–Fock": -0.246, "MP2": -2.344, "CCSD(T)": -2.273, "ZBL": 2.857, "Kr–C": 0.676, "Molière": 0.637}], "closest_approach": {"about": "The turning point of a head-on collision with that energy in the centre-of-mass frame, by interpolating each method's energies.", "values": [{"energy_eV": 1, "distance_Å": {"r²SCAN": 2.053, "LDA": 1.986, "PBE0": 2.049, "ωB97M-V": 2.054, "Hartree–Fock": 2.213, "MP2": 2.051, "CCSD(T)": 2.064, "ZBL": 2.804, "Kr–C": 2.3, "Molière": 2.293}, "formulas'_errors_in_%_of_r²SCAN's_distance": {"ZBL": 36.6, "Kr–C": 12.1, "Molière": 11.7}, "of_the_methods_but_Hartree–Fock": {"spread_in_%_of_r²SCAN's_distance": 3.8, "against_ZBL": "all stop the atoms closer together"}}, {"energy_eV": 3, "distance_Å": {"r²SCAN": 1.971, "LDA": 1.918, "PBE0": 1.967, "ωB97M-V": 1.971, "Hartree–Fock": 2.076, "MP2": 1.967, "CCSD(T)": 1.979, "ZBL": 2.382, "Kr–C": 2.024, "Molière": 2.034}, "formulas'_errors_in_%_of_r²SCAN's_distance": {"ZBL": 20.8, "Kr–C": 2.7, "Molière": 3.2}, "of_the_methods_but_Hartree–Fock": {"spread_in_%_of_r²SCAN's_distance": 3.1, "against_ZBL": "all stop the atoms closer together"}}, {"energy_eV": 10, "distance_Å": {"r²SCAN": 1.8, "LDA": 1.766, "PBE0": 1.797, "ωB97M-V": 1.799, "Hartree–Fock": 1.851, "MP2": 1.794, "CCSD(T)": 1.803, "ZBL": 1.95, "Kr–C": 1.726, "Molière": 1.755}, "formulas'_errors_in_%_of_r²SCAN's_distance": {"ZBL": 8.4, "Kr–C": -4.1, "Molière": -2.5}, "of_the_methods_but_Hartree–Fock": {"spread_in_%_of_r²SCAN's_distance": 2.0, "against_ZBL": "all stop the atoms closer together"}}, {"energy_eV": 30, "distance_Å": {"r²SCAN": 1.565, "LDA": 1.547, "PBE0": 1.564, "ωB97M-V": 1.565, "Hartree–Fock": 1.59, "MP2": 1.561, "CCSD(T)": 1.566, "ZBL": 1.596, "Kr–C": 1.46, "Molière": 1.505}, "formulas'_errors_in_%_of_r²SCAN's_distance": {"ZBL": 1.9, "Kr–C": -6.7, "Molière": -3.9}, "of_the_methods_but_Hartree–Fock": {"spread_in_%_of_r²SCAN's_distance": 1.2, "against_ZBL": "all stop the atoms closer together"}}, {"energy_eV": 100, "distance_Å": {"r²SCAN": 1.265, "LDA": 1.257, "PBE0": 1.264, "ωB97M-V": 1.266, "Hartree–Fock": 1.275, "MP2": 1.264, "CCSD(T)": 1.266, "ZBL": 1.255, "Kr–C": 1.18, "Molière": 1.238}, "formulas'_errors_in_%_of_r²SCAN's_distance": {"ZBL": -0.8, "Kr–C": -6.7, "Molière": -2.2}, "of_the_methods_but_Hartree–Fock": {"spread_in_%_of_r²SCAN's_distance": 0.7, "against_ZBL": "all stop the atoms farther apart"}}, {"energy_eV": 300, "distance_Å": {"r²SCAN": 1.007, "LDA": 1.003, "PBE0": 1.007, "ωB97M-V": 1.008, "Hartree–Fock": 1.013, "MP2": 1.007, "CCSD(T)": 1.009, "ZBL": 0.984, "Kr–C": 0.939, "Molière": 1.003}, "formulas'_errors_in_%_of_r²SCAN's_distance": {"ZBL": -2.3, "Kr–C": -6.8, "Molière": -0.4}, "of_the_methods_but_Hartree–Fock": {"spread_in_%_of_r²SCAN's_distance": 0.6, "against_ZBL": "all stop the atoms farther apart"}}, {"energy_eV": 1000, "distance_Å": {"r²SCAN": 0.74, "LDA": 0.738, "PBE0": 0.74, "ωB97M-V": 0.741, "Hartree–Fock": 0.744, "ZBL": 0.727, "Kr–C": 0.698, "Molière": 0.759}, "formulas'_errors_in_%_of_r²SCAN's_distance": {"ZBL": -1.8, "Kr–C": -5.7, "Molière": 2.5}, "of_the_methods_but_Hartree–Fock": {"spread_in_%_of_r²SCAN's_distance": 0.4, "against_ZBL": "all stop the atoms farther apart"}}, {"energy_eV": 3000, "distance_Å": {"r²SCAN": 0.532, "LDA": 0.531, "PBE0": 0.532, "ωB97M-V": 0.533, "Hartree–Fock": 0.534, "ZBL": 0.528, "Kr–C": 0.509, "Molière": 0.553}, "formulas'_errors_in_%_of_r²SCAN's_distance": {"ZBL": -0.9, "Kr–C": -4.4, "Molière": 3.8}, "of_the_methods_but_Hartree–Fock": {"spread_in_%_of_r²SCAN's_distance": 0.2, "against_ZBL": "all stop the atoms farther apart"}}]}, "momentum_transfer_cross_section": {"about": "The classical scattering integral of 1 − cos θ over the impact area, at that energy in the centre-of-mass frame, by our own quadrature. A calculated curve counts only where it's positive, so the pair's attraction is left out. The nuclear stopping is the energy that the moving atom loses to one at rest, integrated over the impact area, and so is that area times half its loss in a head-on collision. It's for the elements' mean masses, and leaves out electronic stopping.", "values": [{"energy_eV": 100, "area_Å²": {"r²SCAN": 5.81, "LDA": 5.72, "PBE0": 5.8, "ωB97M-V": 5.81, "Hartree–Fock": 5.9, "MP2": 5.79, "CCSD(T)": 5.81, "ZBL": 5.7, "Kr–C": 4.98, "Molière": 5.4}, "formulas'_errors_in_%_of_r²SCAN's_area": {"ZBL": -1.9, "Kr–C": -14.4, "Molière": -7.0}, "nuclear_stopping": {"Sb on Te": {"energy_in_the_laboratory_eV": 195, "eV_Å²": {"r²SCAN": 567.0, "ZBL": 557.0}}, "Te on Sb": {"energy_in_the_laboratory_eV": 205, "eV_Å²": {"r²SCAN": 595.0, "ZBL": 583.0}}}}, {"energy_eV": 300, "area_Å²": {"r²SCAN": 3.73, "LDA": 3.7, "PBE0": 3.73, "ωB97M-V": 3.74, "Hartree–Fock": 3.77, "MP2": 3.73, "CCSD(T)": 3.74, "ZBL": 3.57, "Kr–C": 3.23, "Molière": 3.64}, "formulas'_errors_in_%_of_r²SCAN's_area": {"ZBL": -4.3, "Kr–C": -13.4, "Molière": -2.5}, "nuclear_stopping": {"Sb on Te": {"energy_in_the_laboratory_eV": 586, "eV_Å²": {"r²SCAN": 1090.0, "ZBL": 1050.0}}, "Te on Sb": {"energy_in_the_laboratory_eV": 614, "eV_Å²": {"r²SCAN": 1150.0, "ZBL": 1100.0}}}}, {"energy_eV": 1000, "area_Å²": {"r²SCAN": 2.12, "LDA": 2.11, "PBE0": 2.12, "ωB97M-V": 2.13, "Hartree–Fock": 2.15, "ZBL": 2.01, "Kr–C": 1.85, "Molière": 2.17}, "formulas'_errors_in_%_of_r²SCAN's_area": {"ZBL": -5.2, "Kr–C": -12.7, "Molière": 2.1}, "nuclear_stopping": {"Sb on Te": {"energy_in_the_laboratory_eV": 1954, "eV_Å²": {"r²SCAN": 2070.0, "ZBL": 1970.0}}, "Te on Sb": {"energy_in_the_laboratory_eV": 2048, "eV_Å²": {"r²SCAN": 2170.0, "ZBL": 2060.0}}}}, {"energy_eV": 3000, "area_Å²": {"r²SCAN": 1.13, "LDA": 1.13, "PBE0": 1.13, "ωB97M-V": 1.13, "Hartree–Fock": 1.14, "ZBL": 1.1, "Kr–C": 1.02, "Molière": 1.21}, "formulas'_errors_in_%_of_r²SCAN's_area": {"ZBL": -2.8, "Kr–C": -9.8, "Molière": 7.1}, "nuclear_stopping": {"Sb on Te": {"energy_in_the_laboratory_eV": 5863, "eV_Å²": {"r²SCAN": 3320.0, "ZBL": 3230.0}}, "Te on Sb": {"energy_in_the_laboratory_eV": 6144, "eV_Å²": {"r²SCAN": 3480.0, "ZBL": 3380.0}}}}]}, "electronic_states": {"about": "In r²SCAN. The screening is the energy as a share of the bare nuclei's repulsion. The spin is the excess of electrons with one spin over those with the other, or 2S. Where S² is well over S(S + 1), the determinant mixes several spin states, and its spin needn't be the true ground state's. Other methods' spins are given where their lowest configuration's differs. A dipole is positive if the second atom's end is. The next configuration's energy is over the lowest's, and is given only where one that was run lies within 1 eV. It has to differ in its numbers of σ, π, δ or φ electrons, or of doubly filled orbitals.", "values": [{"distance_Å": 0.35, "screening": 0.0884, "electrons": "39 σ, 40 π, 20 δ, 4 φ", "spin": 1, "S²": 0.75, "highest_filled_level_eV": -1.92, "dipole_D": 0.1, "next_configuration_eV": 0.01, "starts_tried": 7}, {"distance_Å": 0.4, "screening": 0.0707, "electrons": "38 σ, 41 π, 20 δ, 4 φ", "spin": 1, "S²": 0.75, "highest_filled_level_eV": -1.27, "dipole_D": 2.31, "next_configuration_eV": 0.58, "starts_tried": 8}, {"distance_Å": 0.45, "screening": 0.0577, "electrons": "38 σ, 41 π, 20 δ, 4 φ", "spin": 1, "S²": 0.75, "highest_filled_level_eV": -3.29, "dipole_D": 0.35, "starts_tried": 11}, {"distance_Å": 0.5, "screening": 0.0475, "electrons": "38 σ, 41 π, 20 δ, 4 φ", "spin": 1, "S²": 0.76, "highest_filled_level_eV": -4.72, "dipole_D": 0.28, "starts_tried": 19}, {"distance_Å": 0.6, "screening": 0.0322, "electrons": "38 σ, 44 π, 20 δ, 1 φ", "spin": 1, "S²": 0.75, "highest_filled_level_eV": -4.89, "dipole_D": -0.04, "starts_tried": 37}, {"distance_Å": 0.7, "screening": 0.0221, "electrons": "39 σ, 46 π, 18 δ", "spin": 5, "S²": 8.75, "highest_filled_level_eV": -4.23, "dipole_D": 0.21, "spin_in_other_methods": {"LDA": 1}, "next_configuration_eV": 0.27, "starts_tried": 27}, {"distance_Å": 0.8, "screening": 0.016, "electrons": "41 σ, 46 π, 16 δ", "spin": 3, "S²": 3.8, "highest_filled_level_eV": -3.23, "dipole_D": -1.64, "spin_in_other_methods": {"Hartree–Fock": 5}, "next_configuration_eV": 0.0, "starts_tried": 33}, {"distance_Å": 0.9, "screening": 0.0115, "electrons": "42 σ, 45 π, 16 δ", "spin": 1, "S²": 0.79, "highest_filled_level_eV": -2.12, "dipole_D": 0.28, "next_configuration_eV": 0.02, "starts_tried": 20}, {"distance_Å": 1.0, "screening": 0.00811, "electrons": "42 σ, 45 π, 16 δ", "spin": 1, "S²": 0.77, "highest_filled_level_eV": -2.23, "dipole_D": 0.59, "next_configuration_eV": 0.86, "starts_tried": 15}, {"distance_Å": 1.1, "screening": 0.00574, "electrons": "42 σ, 45 π, 16 δ", "spin": 1, "S²": 0.76, "highest_filled_level_eV": -2.43, "dipole_D": 0.74, "starts_tried": 12}, {"distance_Å": 1.2, "screening": 0.0041, "electrons": "42 σ, 45 π, 16 δ", "spin": 1, "S²": 0.76, "highest_filled_level_eV": -2.63, "dipole_D": 0.8, "starts_tried": 22}, {"distance_Å": 1.3, "screening": 0.00296, "electrons": "42 σ, 45 π, 16 δ", "spin": 1, "S²": 0.76, "highest_filled_level_eV": -2.81, "dipole_D": 0.82, "starts_tried": 22}, {"distance_Å": 1.4, "screening": 0.00214, "electrons": "42 σ, 45 π, 16 δ", "spin": 1, "S²": 0.76, "highest_filled_level_eV": -2.96, "dipole_D": 0.81, "starts_tried": 22}, {"distance_Å": 1.5, "screening": 0.00154, "electrons": "42 σ, 45 π, 16 δ", "spin": 1, "S²": 0.76, "highest_filled_level_eV": -3.1, "dipole_D": 0.78, "starts_tried": 22}, {"distance_Å": 1.6, "screening": 0.00109, "electrons": "42 σ, 45 π, 16 δ", "spin": 1, "S²": 0.76, "highest_filled_level_eV": -3.23, "dipole_D": 0.73, "starts_tried": 18}, {"distance_Å": 1.8, "screening": 0.000471, "electrons": "42 σ, 45 π, 16 δ", "spin": 1, "S²": 0.76, "highest_filled_level_eV": -3.51, "dipole_D": 0.52, "starts_tried": 18}, {"distance_Å": 2.0, "screening": 0.000117, "electrons": "42 σ, 45 π, 16 δ", "spin": 1, "S²": 0.76, "highest_filled_level_eV": -3.83, "dipole_D": 0.18, "starts_tried": 20}, {"distance_Å": 2.2, "screening": -7.29e-05, "electrons": "42 σ, 45 π, 16 δ", "spin": 1, "S²": 0.76, "highest_filled_level_eV": -4.17, "dipole_D": -0.27, "starts_tried": 25}, {"distance_Å": 2.4, "screening": -0.00016, "electrons": "42 σ, 45 π, 16 δ", "spin": 1, "S²": 0.76, "highest_filled_level_eV": -4.49, "dipole_D": -0.75, "starts_tried": 28}]}, "convergence_with_the_basis": [{"distance_Å": 0.5, "r²SCAN_eV": {"double_zeta": 3674.1, "triple_zeta": 3629.4, "quadruple_zeta": 3599.8}, "triple_over_quadruple_in_%": 0.8}, {"distance_Å": 1.0, "r²SCAN_eV": {"double_zeta": 314.2, "triple_zeta": 309.6, "quadruple_zeta": 308.6}, "triple_over_quadruple_in_%": 0.3}, {"distance_Å": 1.6, "r²SCAN_eV": {"double_zeta": 26.15, "triple_zeta": 25.91, "quadruple_zeta": 25.74}, "triple_over_quadruple_in_%": 0.7}, {"distance_Å": 2.0, "r²SCAN_eV": {"double_zeta": 2.289, "triple_zeta": 2.228, "quadruple_zeta": 2.182}, "triple_over_quadruple_in_%": 2.1}], "against_VASP": {"about": "How close VASP's PAW files can come. These are other runs than those above: r²SCAN without spin and with Fermi smearing of 0.3 eV, for the pair and its atoms, so that both codes treat spin and occupations alike. The values are free energies. VASP had its PBE-made files, a cubic box of 11 Å and the stated cutoff. Its error is against PySCF with all electrons, and includes those of its frozen cores, its overlapping spheres, its cutoff and its box, and that of PySCF's basis. The box's reached 3.5% in tests with Cs, at 3 eV. VASP's error is given as a percentage only where the all-electron repulsion is over 3 eV. A null is a run that didn't converge or finish, as VASP's may not where its spheres overlap far.", "values": [{"distance_Å": 1.1, "all_electrons_eV": 198.1, "VASP_eV": {"Sb and Te at 400 eV": 121.5, "Sb_sv_GW and Te_sv_GW at 900 eV": 190.8}, "error_in_%": {"Sb and Te at 400 eV": -38.7, "Sb_sv_GW and Te_sv_GW at 900 eV": -3.7}}, {"distance_Å": 1.2, "all_electrons_eV": 129.5, "VASP_eV": {"Sb and Te at 400 eV": 94.9, "Sb_sv_GW and Te_sv_GW at 900 eV": 130.4}, "error_in_%": {"Sb and Te at 400 eV": -26.7, "Sb_sv_GW and Te_sv_GW at 900 eV": 0.7}}, {"distance_Å": 1.3, "all_electrons_eV": 85.88, "VASP_eV": {"Sb and Te at 400 eV": 72.14, "Sb_sv_GW and Te_sv_GW at 900 eV": 88.69}, "error_in_%": {"Sb and Te at 400 eV": -16.0, "Sb_sv_GW and Te_sv_GW at 900 eV": 3.3}}, {"distance_Å": 1.4, "all_electrons_eV": 57.37, "VASP_eV": {"Sb and Te at 400 eV": 52.86, "Sb_sv_GW and Te_sv_GW at 900 eV": 59.18}, "error_in_%": {"Sb and Te at 400 eV": -7.9, "Sb_sv_GW and Te_sv_GW at 900 eV": 3.2}}, {"distance_Å": 1.5, "all_electrons_eV": 38.11, "VASP_eV": {"Sb and Te at 400 eV": 36.96, "Sb_sv_GW and Te_sv_GW at 900 eV": 38.71}, "error_in_%": {"Sb and Te at 400 eV": -3.0, "Sb_sv_GW and Te_sv_GW at 900 eV": 1.6}}, {"distance_Å": 1.6, "all_electrons_eV": 24.78, "VASP_eV": {"Sb and Te at 400 eV": 24.56, "Sb_sv_GW and Te_sv_GW at 900 eV": 24.82}, "error_in_%": {"Sb and Te at 400 eV": -0.9, "Sb_sv_GW and Te_sv_GW at 900 eV": 0.2}}, {"distance_Å": 1.8, "all_electrons_eV": 8.847, "VASP_eV": {"Sb and Te at 400 eV": 8.86, "Sb_sv_GW and Te_sv_GW at 900 eV": 8.743}, "error_in_%": {"Sb and Te at 400 eV": 0.1, "Sb_sv_GW and Te_sv_GW at 900 eV": -1.2}}, {"distance_Å": 2.0, "all_electrons_eV": 1.083, "VASP_eV": {"Sb and Te at 400 eV": 1.109, "Sb_sv_GW and Te_sv_GW at 900 eV": 1.024}}, {"distance_Å": 2.2, "all_electrons_eV": -2.417, "VASP_eV": {"Sb and Te at 400 eV": -2.407, "Sb_sv_GW and Te_sv_GW at 900 eV": -2.444}}, {"distance_Å": 2.4, "all_electrons_eV": -3.696, "VASP_eV": {"Sb and Te at 400 eV": -3.699, "Sb_sv_GW and Te_sv_GW at 900 eV": -3.708}}]}, "run_times": ["a free atom's levels in PySCF, in r²SCAN and then Hartree–Fock, to choose its frozen core, 2 runs (1 atoms): 5 to 17 s each on 16 vCPUs (AMD EPYC).", "all-electron runs of a free atom in PySCF: a search of its configurations in r²SCAN, and then LDA, PBE0, ωB97M-V, Hartree–Fock, MP2 and CCSD(T), 2 runs (1 atoms): 67 to 137 s each on 16 vCPUs (AMD EPYC).", "all-electron runs of the pair at each distance in PySCF: a search of its configurations in r²SCAN, and then LDA, PBE0, ωB97M-V, Hartree–Fock, MP2 and CCSD(T) (2 atoms): 8,275 s on 32 vCPUs (Intel Xeon).", "a search of the pair's configurations, in all-electron Hartree–Fock in PySCF (2 atoms): 554 s on 32 vCPUs (AMD EPYC).", "all-electron r²SCAN single points without spin in PySCF, of the pair and its atoms (2 atoms): 162 s on 16 vCPUs (AMD EPYC)."]}